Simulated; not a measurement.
{"formula": "La4SnSb2", "space_group": "I-42d", "property": "electric field gradients and quadrupole couplings", "method": {"name": "r²SCAN+rVV10", "program": "dft", "known_error": "In our tests on 74 crystals, 83 quadrupole couplings of various elements lay typically 10% from the measured ones, and within 25% four times in five, though small ones can be far off."}, "notes": ["The gradients are for atoms at rest. Vzz is the tensor's principal value of largest size. A coupling is the size of eQVzz/h, for the isotope's tabulated quadrupole moment Q (Stone, IAEA, INDC(NDS)-0833, 2021).", "Spin–orbit coupling is left out, which can move the gradients at and beside Sn and Sb. In our tests it moved some heavy elements' by next to nothing, and Bi's in Bi₂Se₃ by over half."], "caution": "Some of these results are doubtful; see the notes after them.", "structure": {"cell": {"a": 9.708, "c": 9.724}, "sites": [["La", "16e", 0.0695, 0.1789, 0.3039], ["Sn", "4a", 0, 0, 0], ["Sb", "8d", 0.3751, 0.25, 0.125]], "relaxed_in": "r²SCAN+rVV10", "starting_structure": "a calculated one from the Materials Project"}, "values": {"sites": {"La": {"Vzz_1e21_V_per_m2": -5.64, "asymmetry": 0.31, "isotope": "139La", "quadrupole_coupling_size_MHz": 28.1, "highest_NQR_line_MHz": 5.96}, "Sn": {"Vzz_1e21_V_per_m2": 3.56, "asymmetry": 0.0}, "Sb": {"Vzz_1e21_V_per_m2": 7.35, "asymmetry": 0.21, "Vzz_axis": "at right angles to c", "isotope": "121Sb", "quadrupole_coupling_size_MHz": 96.5, "highest_NQR_line_MHz": 28.7}}}, "ground_state": {"method": "r²SCAN+rVV10", "program": "dft", "energy_above_hull_meV_per_atom": 1, "magnetic_order": "none"}, "notes_on_the_results": {"notes": ["By Löwdin's projections, Sb's p orbital along the axis of Vzz holds 1.25 electrons, and the two across it 1.27 each on average. These counts move charge from anions to cations, so they compare only between sites with like neighbours, and to about 0.03 electron. In our tests an imbalance of under 0.2 electron followed the gradient poorly.", "At La and Sn, a coarser mesh of k-points may change the gradient by up to a quarter, or by 0.04 × 10²¹ V/m² where it is small."]}, "run_times": {"this_property": ["r²SCAN+rVV10 single point with electric field gradients, 2 runs (14 atoms): 21 s (192 k-points) and 37 s (8×8×8 k-mesh) on 16 vCPUs (AMD EPYC).", "r²SCAN+rVV10 single point (14 atoms, 192 k-points): 31 s on 16 vCPUs (AMD EPYC).", "Together these used 24 vCPU-minutes."]}}